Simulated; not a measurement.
{"formula": "Ti6MoRu", "space_group": "I4/mmm", "property": "optical response and colour of a metal", "method": {"name": "r²SCAN", "program": "dft", "known_error": "In our tests on 21 metals, its reflectance near 633 nm missed the measured one by 4 percentage points in the median, but by 19 to 28 in copper, TiN and AuAl₂, and in an earlier test by 38 in VN."}, "notes": ["The spectrum is that of independent particles, without local fields or spin–orbit coupling. The free electrons' damping isn't calculated, but taken as 0.1 eV. The transitions between bands are smeared by 0.1 eV, and their lifetimes, which would smooth peaks and dips, are left out.", "A reflectance is a flat surface's at normal incidence, and the colour is that of its mirror reflection in daylight. They and ε are means over polarisations. The film is free-standing and has that mean ε, and the sunlight is AM1.5G. The sphere is far smaller than the wavelength, and a value for a range is a mean over photon energy. The dip is the lowest clear local minimum from 390 to 750 nm, and its place is only rough.", "These are the figures of the magnetic order that is given, and can change much with that order. The plasma energy and colour can be far off if the moments are false.", "The lowest plasmon is taken as the first energy at which ε₁ rises through zero with an ε₂ under 2, or under 5 if that zero is sharp. The strongest peak of energy loss can lie far higher. Over 8 eV ε₁ often grazes zero, so the plasmon can be many eV wide, and another zero could have counted. Its energy hasn't been tested against measurement.", "The remaining notes are on the crystal's structure and ground state.", "r²SCAN can give a metal moments that are too large, or that the real one lacks, and can choose the wrong order."], "values": {"unscreened_plasma_energy_of_free_electrons_eV": 3.88, "least_unscreened_plasma_energy_over_polarisations_eV": 2.7, "polarisation_of_plasmon_and_onset": "across c", "lowest_plasmon_eV": 9.93, "interband_onset_eV": null, "reflectance_percent": {"450 nm": 53, "550 nm": 56, "633 nm": 56, "650 nm": 55}, "permittivity_at_633_nm": {"ε1": 6.2, "ε2": 27}, "dip_in_reflectance": {"wavelength_nm": 420, "reflectance_percent": 51}, "interband_ε2": {"0.5 eV": 83, "0.75 eV": 64, "1 eV": 37, "1.25 eV": 26, "1.5 eV": 22, "2 eV": 27, "3 eV": 20, "5 eV": 9.0}, "colour_CIELAB": {"L*": 80, "a*": -2, "b*": 2, "C*": 3}, "sunlight_absorbed_by_an_opaque_piece_percent": 41, "daylight_through_a_10_nm_film_percent": 16, "width_of_hyperbolic_range_eV": 0.0, "absorption_of_a_small_sphere_in_water_um2_per_um3": {"400 to 700 nm": 11, "700 to 1350 nm": 5.0}, "mean_interband_ε2_from_800_to_2500_nm": 43}, "structure": {"cell": {"a": 4.432, "c": 13.267}, "sites": [["Ti", "4e", 0, 0, 0.2486], ["Ti", "8g", 0, 0.5, 0.1114], ["Mo", "2a", 0, 0, 0], ["Ru", "2b", 0, 0, 0.5]], "relaxed_in": "r²SCAN", "starting_structure": "a calculated one from the Alexandria database"}, "ground_state": {"method": "r²SCAN", "program": "dft", "energy_above_hull_meV_per_atom": 50, "magnetic_order": "antiferromagnetic"}, "notes_on_the_results": {"notes": ["The free electrons' plasma energy is 3.88 eV (4.4 across c and 2.7 along c). The plasmon is given for light polarised across c, where the crystal conducts best. That polarisation's ε₁ first rises through zero at 1.42 eV, but with an ε₂ of 21 that is too damped to count as a plasmon. The lowest zero that is sharp, or has little loss, is the plasmon at 9.93 eV.", "Up to 8 eV, the mean ε₂ of the transitions between bands has a local peak of 27 at 2.0 eV. For light polarised across c, the ε₂ of the transitions between bands is already over 1 at 0.3 eV, the lowest energy that is looked at, so no onset is given. A clear window, in which it stays under 1 just above the plasmon, is looked for only where the plasmon lies under 5 eV.", "The absorption of a small sphere of it in water has no strong, clear peak between 0.5 and 5 eV, but rises to 52 μm² per μm³ by 5 eV. The sphere's plasmon needs ε₁ near −3.5 and a small ε₂.", "From 3.26 eV to 3.53 eV, ε₁ is negative for one polarisation and positive for another, and that is the widest of several such stretches. But to count as hyperbolic it has to be larger in size than ε₂ in both, and no such range is 0.05 eV wide. Within that stretch it comes nearest at 3.40 eV, where ε is −1.1 + 21i across c and 3.3 + 22i along c."]}, "run_times": {"this_property": ["r²SCAN single point with independent-particle optics (8 atoms, 800 k-points, 400-point k-mesh for the optics, 132 bands, k·p interpolation between the k-points, spin-polarised): 3.5 min on 4 vCPUs (AMD EPYC)."]}}